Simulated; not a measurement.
{"title": "A matched pair for the selective deposition of Ru: RuO₄, with no inhibitor, on O-covered Ru and on SiO₂", "precursor": "RuO₄ [ruthenium tetroxide]", "co-reactant": "H₂ [hydrogen]", "series": ["Selective deposition: RuO₄ [ruthenium tetroxide], with no inhibitor, on two surfaces. The first is each member in turn, and the second is amorphous SiO₂ with 4.1 OH per nm²", "Selective deposition: each precursor, with no inhibitor, on two surfaces. The first is Ru(0001), with a quarter layer of O in hcp hollows (2×2), and the second is amorphous SiO₂ with 4.1 OH per nm²"], "method": "Plane-wave PAW DFT, on periodic slabs. Learned potentials quenched any glass and proposed the poses and paths, and r²SCAN+rVV10 refined the lowest, so it gives the structures, bond lengths and charges. The other functionals' energies are single points on those structures, with hybrids only where the slab has a gap. A lower pose or path may exist, and only a few sorts of first reaction were searched.", "known_errors": "Such calculations failed our test of whether they predict a measured selectivity. A kinetic rule, which we fixed beforehand, turned their energies into a call of growth on one surface, on the other, or with no selectivity. It was right for 22 of 50 published cases (44%), where always saying “no selectivity” is right for 25. Of the 25 selective cases it got 6 and had 3 backwards, and it called 9 of the other 25 selective. Where all the functionals agreed it was right for 19 of 38. On 24 further cases it got 11, as does that same guess. This tests the slabs, the energies and that rule together, and says nothing of any one energy's accuracy. The simpler comparisons of rates that are given here weren't tested themselves, and neither they nor the methods' agreement should be read as a forecast of whether or where a film grows. Each surface is one small, ideal patch, which is taken to stay as it is. A rate is that of the most reactive site that was found, however scarce, so a face with few such sites can seem as reactive as one with many. Steps, grain boundaries, dirt, later reactions, the precursor's decomposition in the gas and the growth of nuclei are left out, so a ratio of first steps' rates isn't a film's selectivity. This method's transition states missed our check against measurements: r²SCAN+rVV10 put 18 of 19, mostly of small molecules on silicon and metals, lower against the gas than experiments do, and was off by 0.38 eV on average (76% of their mean size, or 3.7 decades in a rate at 250 °C), and rev-vdW-DF2 by 0.30 eV (59%). A second check judged r²SCAN+rVV10's mean errors by pass marks that we fixed beforehand. Its measurements are mostly of small molecules, and its desorptions mostly of weakly bound ones, near 200 K. The 55 free-energy barriers to desorption from metals were 22% off, mostly too high, which passes, but is no better than guessing one value for all (rev-vdW-DF2 was 30% off, mostly too low, and misses). Without Au and Ag r²SCAN+rVV10's error is 32%, which would miss. The 31 on bare oxides and graphite were 18% off, which passes (rev-vdW-DF2 was 29% off, and misses). The 20 prefactors of desorption were 1.5 decades off, mostly too high, which only just passes, but is no better than guessing one value for all. The 16 free-energy barriers to a first reaction on metals were 26% off, mostly too low, which misses (rev-vdW-DF2 was 26% off, mostly too low, and misses). The 14 free-energy barriers to a layer's decomposition on metals were 51% off, mostly too high, which misses, and is no better than guessing one value for all (rev-vdW-DF2 was 50% off, and misses). The worst was four times too high, in a perfect layer that left its fragments no free site, and 3 more layers gave no value. The 10 chances that a precursor reacts at a collision were 4.2 decades off, too high in 8, which misses, and is no better than guessing one value for all (rev-vdW-DF2 was 4.0 decades off, too high in 8, and misses). About half of those references are our estimates from the dose that saturates a face, whereas the calculation is for its best site. The 12 chances that H₂ or CH₄ reacts at a collision with a metal were 1.6 decades off, too high in 12, which passes (rev-vdW-DF2 was 1.0 decades off, too high in 10, and passes). The 43 full layers' densities were 27% off, which misses. On metals the outcome was right for 42 of 43 molecules that react on heating, and 18 of 27 that leave whole, which misses. Another 5 of its slowest cases hadn't ended. No rate was checked for a precursor of Mo, Ru or Hf, on a native oxide, or for any precursor on a layer. The SiO₂ slab isn't in its lowest form. The values here count from the slab as it was prepared, unless they say otherwise.", "definitions": "Energies are electronic ones, in eV, with no zero-point term. A binding energy, a top and a reaction energy count from the surface and the molecule apart, and are negative where they lie lower. A reaction's top is its highest saddle, or what stands in for one, and its products may lie higher still. Its barrier is that top above the whole molecule's bound state, as it's given. No barrier was searched between that state and the gas or a path's start, so the desorption barrier is taken as the binding's size. A reaction's values are those of the site where its path was followed, and its product may lie lower at another. A table of the fastest reaction's rates takes each method's own fastest at each temperature. A star marks what is bound to the surface, and ·H a molecule or ligand that has taken up a hydrogen.", "rates": {"about": "Rates are by transition-state theory, from each named method's energies on r²SCAN+rVV10's structures, with a value for each temperature. The spread is the range of the methods' logarithms. rev-vdW-DF2 and optB88-vdW are close kin, so their agreement shows little. Gases are ideal, with their translation, rigid rotation, symmetry number and spin. Calculated vibrations are r²SCAN+rVV10's harmonic ones, of the whole molecule and of the surface's light atoms that it engages. A small imaginary one counts as real, and any under 50 cm⁻¹ is raised to that. Estimated vibrations come from a rule of ours, which turns a gas's rigid motions into soft vibrations and is fitted to calculated ones, so their prefactors are only typical ones. On 919 calculated states, most of them outside that fit, it misses the free energy's thermal part by 12% on average (about 13-fold in a rate at 280 °C), and by far more with bulky ligands, so it's shifted to match a like calculated state where there is one. Every site is taken to cover 0.2 nm², to match the calculated one, to ignore its neighbours and to trap each molecule that strikes it while it's empty. Desorption follows from that by detailed balance. “At once” marks a constant over kT/h, about 10¹³ s⁻¹, where this theory fails and no spread is given. A reaction's rate is how fast an unreacted site is converted for good, if that were its only reaction. A product can fall back until its by-product leaves, or until a further step uses it up, which is assumed to take a second. Only the time that a site spends unreacted is counted, so a rate can exceed that step's. An H atom that splits off an arriving molecule on a metal is assumed not to return. The rate includes the wait for a molecule, so it can't exceed the collisions, and methods that all reach that limit may still differ on the barrier. Tunnelling, other conformers and a weakly bound molecule's free gliding are left out, so the spread isn't the whole error. These are single steps on an ideal face, and not rates of growth.", "celsius": [150, 250, 350], "pressures_Pa": {"precursor": 10, "co-reactant": 100}}, "surfaces": {"O-covered Ru": {"is": "Ru(0001), with a quarter layer of O in hcp hollows (2×2)", "work_function_eV": {"r²SCAN+rVV10": 5.29}}, "SiO₂": {"is": "amorphous SiO₂ with 4.1 OH per nm²", "note": "This is one patch of 1.5 nm² of one glass, whose sites differ from each other and from other patches'. It has strained small rings, and hollows about 5 Å deep.", "slab's_band_edges_from_the_vacuum_eV": {"r²SCAN+rVV10": {"highest_filled": -8.15, "lowest_empty": -1.93}, "HSE06-D3(BJ)": {"highest_filled": -9.09, "lowest_empty": -1.75}}}}, "precursor_on_the_clean_surfaces": {"O-covered Ru": {"cell": "1.01 nm², 68 atoms before the gas, 3×3 k-points and 540 eV", "doubts": ["Some of these results are doubtful; see the notes after them."], "whole_molecule": {"held_by": "8 bonds between its O and the face's Ru and 1 bond between its Ru and the face's Ru", "shortest_distances_Å": {"its O to the face's Ru": 2.08, "its Ru to the face's Ru": 2.79}, "its_most_stretched_bond": "Ru–O, by 18%", "bader_charge_of_the_bound_molecule_e": -1.75, "binding_energy_eV": {"r²SCAN+rVV10": -3.78, "rev-vdW-DF2": -3.11, "optB88-vdW": -3.16, "spread": "0.67 eV (18%)"}, "vibrations": "calculated", "desorption": {"log10_prefactor_per_second_at_250_C": 17.1, "log10_rate_constant_per_second": {"r²SCAN+rVV10": [-27.2, -18.7, -13.0], "rev-vdW-DF2": [-19.3, -12.3, -7.6], "optB88-vdW": [-19.8, -12.7, -8.0], "spread": [7.9, 6.4, 5.4]}}}, "fastest_reaction_by_r²SCAN+rVV10_at_250_C": {"equation": "RuO₄ → RuO₃* + O*", "doubts": ["Some of these results are doubtful; see the notes after them."], "sort": "scission of its Ru–O bond", "lengths_at_its_top_Å": {"Ru–O, parting": 2.18}, "bader_charge_of_the_gas's_atoms_at_its_end_e": -1.78, "barrier_eV": {"r²SCAN+rVV10": 0.27, "rev-vdW-DF2": 0.3, "optB88-vdW": 0.32, "spread": "0.05 eV (19%)"}, "top_eV": {"r²SCAN+rVV10": -3.51, "rev-vdW-DF2": -2.81, "optB88-vdW": -2.84, "spread": "0.70 eV (20%)"}, "reaction_energy_eV": {"r²SCAN+rVV10": -3.71, "rev-vdW-DF2": -2.96, "optB88-vdW": -2.97, "spread": "0.75 eV (20%)"}, "vibrations": "calculated", "log10_prefactor_per_second_at_250_C": 13.0, "notes_on_the_results": {"doubts": ["By r²SCAN+rVV10 at 250 °C its product mostly falls back, so its rate rests on the assumed further step, and would be higher if that is quicker, as when its parts move apart on the metal or one of them desorbs."]}}, "log10_rate_of_the_fastest_reaction_per_site_per_second": {"r²SCAN+rVV10": [-0.8, -0.6, -0.5], "rev-vdW-DF2": [-1.8, -1.4, -1.2], "optB88-vdW": [-2.2, -1.7, -1.4], "spread": [1.4, 1.1, 0.9]}, "notes_on_the_results": {"doubts": ["The search for poses also met a reacted state (RuO₄ → RuO₂* + O* + O*) at about -4.7 eV in r²SCAN+rVV10, below the bound molecule and every product on the surface that is given. No path to it is given, so the molecule may be held more firmly than these values and rates suggest."]}}, "SiO₂": {"cell": "1.45 nm², 101 atoms before the gas, 1×1 k-points and 540 eV", "whole_molecule": {"held_by": "no bond or hydrogen bond, going by distances", "shortest_distances_Å": {"its Ru to the face's O": 3.24}, "bader_charge_of_the_bound_molecule_e": -0.02, "binding_energy_eV": {"r²SCAN+rVV10": -0.64, "rev-vdW-DF2": -0.49, "optB88-vdW": -0.7, "HSE06-D3(BJ)": -0.7, "ωB97M-V": -0.62, "spread": "0.21 eV (33%)"}, "vibrations": "calculated", "desorption": {"log10_prefactor_per_second_at_250_C": 15.2, "log10_rate_constant_per_second": {"r²SCAN+rVV10": [8.9, 10.1, 10.9], "rev-vdW-DF2": [10.6, 11.5, 12.1], "optB88-vdW": [8.2, 9.5, 10.4], "HSE06-D3(BJ)": [8.2, 9.6, 10.5], "ωB97M-V": [9.1, 10.3, 11.1], "spread": [2.4, 2.0, 1.7]}}}, "fastest_reaction_by_r²SCAN+rVV10_at_250_C": {"equation": "O–H* + RuO₄ → O–RuO₃(OH)*", "doubts": ["Some of these results are doubtful; see the notes after them."], "sort": "addition of the face's O–H to its oxo ligand", "lengths_at_its_top_Å": {"O–H, parting": 1.39, "H–O, forming": 1.07, "Ru–O, forming": 2.22}, "bader_charge_of_the_gas's_atoms_at_its_end_e": -0.1, "barrier_eV": {"r²SCAN+rVV10": 1.28, "rev-vdW-DF2": 1.2, "optB88-vdW": 1.24, "HSE06-D3(BJ)": 1.5, "ωB97M-V": 1.59, "spread": "0.39 eV (30%)"}, "top_eV": {"r²SCAN+rVV10": 0.64, "rev-vdW-DF2": 0.71, "optB88-vdW": 0.53, "HSE06-D3(BJ)": 0.81, "ωB97M-V": 0.97, "spread": "0.44 eV (69%)"}, "reaction_energy_eV": {"r²SCAN+rVV10": 0.51, "rev-vdW-DF2": 0.62, "optB88-vdW": 0.41, "HSE06-D3(BJ)": 0.64, "ωB97M-V": 0.67, "spread": "0.26 eV (51%)"}, "vibrations": "calculated", "log10_prefactor_per_second_at_250_C": 11.0, "notes_on_the_results": {"doubts": ["By r²SCAN+rVV10 at 250 °C its product mostly falls back, so its rate rests on the assumed further step, and would be higher if that is quicker."]}}, "log10_rate_of_the_fastest_reaction_per_site_per_second": {"r²SCAN+rVV10": [-19.1, -17.8, -16.9], "rev-vdW-DF2": [-20.4, -18.8, -17.7], "optB88-vdW": [-17.9, -16.8, -16.0], "HSE06-D3(BJ)": [-20.7, -19.1, -17.9], "ωB97M-V": [-21.1, -19.4, -18.2], "spread": [3.2, 2.6, 2.2]}}}, "co_reactant_on_the_clean_surface": {"O-covered Ru": {"cell": "1.01 nm², 68 atoms before the gas, 3×3 k-points and 540 eV", "whole_molecule": {"held_by": "2 bonds between its H and the face's Ru", "shortest_distances_Å": {"its H to the face's Ru": 1.75}, "its_most_stretched_bond": "H–H, by 18%", "bader_charge_of_the_bound_molecule_e": -0.02, "binding_energy_eV": {"r²SCAN+rVV10": -0.7, "rev-vdW-DF2": -0.54, "optB88-vdW": -0.46, "spread": "0.24 eV (34%)"}, "vibrations": "calculated", "desorption": {"log10_prefactor_per_second_at_250_C": 14.8, "log10_rate_constant_per_second": {"r²SCAN+rVV10": [7.3, 8.7, 9.7], "rev-vdW-DF2": [9.2, 10.3, 11.0], "optB88-vdW": [10.1, 11.0, 11.6], "spread": [2.8, 2.3, 1.9]}}}, "fastest_reaction_by_r²SCAN+rVV10_at_250_C": {"equation": "H₂ → H* + H*, on the face's metal atoms", "doubts": ["Some of these results are doubtful; see the notes after them."], "sort": "scission of its H–H bond on the face's metal atoms", "lengths_at_its_top_Å": {"H–H, parting": 1.23}, "bader_charge_of_the_gas's_atoms_at_its_end_e": -0.46, "barrier_eV": {"r²SCAN+rVV10": 0.09, "rev-vdW-DF2": 0.1, "optB88-vdW": 0.14, "spread": "0.05 eV"}, "top_eV": {"r²SCAN+rVV10": -0.61, "rev-vdW-DF2": -0.44, "optB88-vdW": -0.32, "spread": "0.29 eV (48%)"}, "reaction_energy_eV": {"r²SCAN+rVV10": -0.86, "rev-vdW-DF2": -0.68, "optB88-vdW": -0.55, "spread": "0.31 eV (36%)"}, "vibrations": "calculated", "log10_prefactor_per_second_at_250_C": 12.9, "notes_on_the_results": {"doubts": ["By r²SCAN+rVV10 at 250 °C its H could return within a second, so its rate holds only if that H is carried off.", "Its reaction energy is that of a lower form of the product, to which no way was calculated."]}}, "log10_rate_of_the_fastest_reaction_per_site_per_second": {"r²SCAN+rVV10": [6.3, 6.2, 6.2], "rev-vdW-DF2": [6.3, 6.2, 6.2], "optB88-vdW": [6.2, 6.2, 6.1], "spread": [0.1, 0.0, 0.1]}, "other_reactions": [{"equation": "H₂ → H* + H*, with one H going to the face's O", "doubts": ["Some of these results are doubtful; see the notes after them."], "r²SCAN+rVV10": {"top_eV": 0.56, "reaction_energy_eV": -0.44}, "notes_on_the_results": {"doubts": ["At 250 °C its product mostly falls back.", "Its reaction energy is that of a lower form of the product, to which no way was calculated."]}}]}}, "comparison": {"about": "These are calculated steps on ideal slabs, and no forecast of whether or where a film grows, even where the methods agree. A rule that we built on such steps called 22 of 50 published cases of selective deposition rightly (44%), where always saying “no selectivity” gets 25. What follows comes from the same states as the rates above. The precursor's uptake is how often an empty site gains it for at least a second. Where the bound molecule stays that long, every collision is assumed to count, less any that a calculated saddle before that state turns back. Otherwise it's the collisions times the chance of its likeliest reaction that leaves its central atom there. It has a range where a product can fall back or carry that atom off, or where the whole molecule, if it ignored its neighbours, would fill most sites but leaves within a second, as the further step that uses that state up takes a second or no time. Where r²SCAN+rVV10 has a by-product leave within that second, its calculated exit is the further step, and gives no range.", "log10_of_the_precursor's_uptake_on_O-covered Ru_over_that_on_SiO₂": {"r²SCAN+rVV10": ["11.3 to 23.4", "10.0 to 22.0", "9.1 to 21.1"], "rev-vdW-DF2": ["12.2 to 24.7", "10.7 to 23.1", "9.6 to 21.9"], "optB88-vdW": ["10.1 to 22.2", "9.0 to 21.1", "8.2 to 20.3"], "spread": [2.5, 2.0, 1.6]}, "at_250_C": "By r²SCAN+rVV10, on O-covered Ru the precursor binds by 3.8 eV and stays, and is assumed to be taken up at every collision, which is an upper limit, as any barrier on its way in is left out. On SiO₂ the precursor is taken up by reacting (O–H* + RuO₄ → O–RuO₃(OH)*), at under 10^-10 s⁻¹, or at about 10^-6 s⁻¹ if that product, which can fall back, is used up at once. Its calculated uptake is at least tenfold faster on O-covered Ru by all 3 methods."}, "run_times": {"about": "Measured hours of all the calculations that this pair draws on, most of which other records share. A card is a GPU.", "programs": ["dft", "dft", "PET-MAD-S 1.6.0", "simple-dftd3 1.7"], "r²SCAN+rVV10": {"core_hours": 564.33}, "rev-vdW-DF2": {"core_hours": 45.04}, "optB88-vdW": {"core_hours": 25.66}, "HSE06-D3(BJ)": {"core_hours": 0.04, "card_hours": 0.03}, "ωB97M-V": {"core_hours": 0.08, "card_hours": 0.05}, "searches, and other runs": {"core_hours": 76.91, "card_hours": 0.03}}}